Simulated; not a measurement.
{"material": "amorphous SiO₂/largely crystalline HfO₂ with an oxide layer of 75% Po and 25% Lu", "family": "dipole layers between amorphous silica and largely crystalline hafnia", "design": {"dopant": "Lu", "codopant": "Po", "share": 75}, "added_cations_1e14_per_cm2": {"Lu": 1.81, "Po": 5.44}, "method": "Learned potentials made this structure. NEP89 quenched the two films, and PET-MAD relaxed them, and then, with every mass set to 25 u, melted the middle of the stack at 5000 K, held it at 3200 K for 4.5 ps, cooled it to 1400 K in 9 ps and then to 100 K, and relaxed it. r²SCAN at 500 eV (PAW, Γ point, dipole correction) then relaxed it for up to 12 steps, towards 0.12 eV/Å. Atoms tagged 0 stayed where the potentials put them, and those tagged 2 moved as one body. The undoped stacks' and crystalline oxides' values were calculated beforehand in the DFT code, with the same PAW files. A threshold shift is the vacuum step of a blank, which is the same stack with a layer of HfO₂, less this stack's.", "check_against_measurements": "This method missed its check: for six elements, differences between mean shifts were 0.32 V off, where 0.25 was allowed and predicting no change gives 0.44. That supports a large change's direction, and not its size. The other quantities are unchecked. No measured shift was compared for Lu. No measured shift was compared for Po.", "limits": "There is no silicon channel, gate metal or fixed charge, and the layer was put at the interface by hand. The potentials have no explicit long-range electrostatics. PET-MAD's energies favour large dipoles more than r²SCAN's do, so it probably exaggerates differences between layers. The slab's free faces can set its gap. The melt's height is fixed by an assumed volume for each oxide, which the added thickness mostly repeats.", "note": "This is one small glass. Its step scatters from glass to glass by 0.6 to 1.2 V, depending on the layer, so only the mean of many is a prediction. A state's shares are as the DFT code divides it among the atoms, and another division would give other shares.", "zero_of_the_shifts": "The blank only adds HfO₂ to HfO₂, which should shift nothing, yet its vacuum step lies 0.26 ± 0.05 V from that of the stack with no layer, for an unknown cause. So the zero of these shifts is unsure by about that much, and those from the blank were mostly more negative than the measured ones.", "threshold_shift_of_all_cells_V": {"mean": -0.796, "standard_error": 0.071, "cells": 125, "mean_from_the_stack_with_no_layer": -0.527}, "r2SCAN": {"vacuum_step_hafnia_less_silica_eV": -1.208, "slab_gap_eV": 2.588, "highest_filled_state_shares": {"O": 0.89, "Si": 0.0, "Hf": 0.04, "Lu": 0.07, "Po": 0.0}, "lowest_empty_state_shares": {"O": 0.49, "Si": 0.02, "Hf": 0.02, "Lu": 0.01, "Po": 0.46}, "threshold_shift_V": -0.633, "largest_force_left_eV_per_angstrom": 0.903, "dopants": {"Lu": {"effective_coordination_number": 4.89, "oxygen_bond_angstrom": 2.182, "share_of_its_oxygens_on_Si": 0.55, "share_of_its_oxygens_on_Hf": 0.36}, "Po": {"effective_coordination_number": 3.62, "oxygen_bond_angstrom": 2.07, "share_of_its_oxygens_on_Si": 0.43, "share_of_its_oxygens_on_Hf": 0.48}}, "Si_O_Si_bridges": 41, "oxygens_on_one_Si": 15, "O_O_bonds": 0}, "structure_from_the_learned_potentials": {"cell_angstrom": [10.5, 10.5, 30.0], "elements": "O Si O Si O O Si Si O Si O Si O O O O Si O O O O Si Si O O O Si O O O O O Si O O O O Si O O O O Si O O Si Si Si O O O Si O O Si O O O O O O Si Si O O O O O Si Si Si Si O Hf O O Hf O O O Hf Hf O O O Hf O Hf O Hf O O Hf O O O O Hf O O O O O Hf Hf O O Hf Hf O O Hf Hf O Hf O O Hf O O O O O O O O Hf O Hf O Hf O O O O O O Hf O O O Hf Hf Hf Lu Po Lu O O O O Po O O O Po O Po O Po O O O O Po O O", "tags": "00111000011111000101011110011001010101110110101111110011011000000000001111222222211212111121222212111111212122222222212111122221112212121111211111111111111111111111111", "positions_angstrom": [[10.264, 2.8, 5.695], [2.263, 7.018, 7.239], [4.974, 5.596, 12.391], [3.595, 9.304, 14.76], [3.958, 8.124, 10.859], [3.798, 2.827, 8.484], [10.419, 5.594, 7.735], [8.931, 3.667, 6.204], [3.517, 6.931, 6.236], [5.037, 8.669, 11.912], [4.134, 1.062, 10.212], [3.409, 2.487, 9.996], [7.433, 5.585, 12.864], [5.719, 10.018, 11.324], [2.628, 7.058, 8.82], [5.298, 7.05, 8.06], [6.586, 6.3, 8.652], [0.72, 8.766, 17.224], [7.691, 7.498, 8.717], [8.916, 6.373, 10.848], [1.378, 5.684, 7.056], [1.17, 1.706, 11.658], [8.006, 8.051, 17.971], [9.216, 2.161, 10.03], [0.512, 0.287, 11.189], [4.754, 1.205, 6.543], [3.985, 2.627, 6.88], [6.709, 1.615, 10.213], [8.422, 1.032, 15.218], [5.816, 10.239, 8.514], [1.142, 0.468, 6.325], [4.462, 8.861, 13.417], [9.658, 3.0, 8.765], [0.586, 4.704, 14.426], [2.437, 2.69, 6.332], [2.991, 4.265, 13.317], [10.167, 6.987, 8.511], [6.4, 6.13, 11.726], [4.019, 3.604, 11.031], [6.337, 7.722, 11.944], [7.506, 3.908, 5.418], [1.37, 8.296, 10.788], [5.616, 0.451, 9.994], [3.308, 9.922, 7.635], [8.334, 0.838, 12.186], [5.055, 7.336, 6.473], [0.468, 9.529, 10.192], [9.055, 7.416, 9.646], [6.3, 5.72, 10.158], [8.529, 6.911, 16.959], [9.459, 8.938, 10.077], [3.604, 4.892, 11.923], [1.452, 8.335, 6.731], [1.031, 9.946, 8.732], [2.61, 7.358, 10.399], [1.847, 2.41, 10.328], [5.306, 8.948, 6.249], [2.584, 5.922, 11.209], [4.277, 2.387, 20.084], [5.923, 6.235, 5.607], [10.247, 4.506, 8.917], [1.723, 9.815, 7.31], [6.281, 4.722, 6.179], [6.855, 5.044, 7.668], [4.933, 3.802, 6.251], [8.547, 2.899, 7.586], [9.44, 5.187, 6.514], [0.447, 2.175, 8.18], [0.943, 2.064, 6.61], [4.836, 10.209, 7.208], [2.114, 4.484, 14.742], [8.021, 1.98, 11.095], [2.028, 9.042, 14.443], [9.556, 6.504, 20.471], [0.693, 6.403, 24.519], [0.688, 8.844, 24.581], [9.442, 2.456, 24.158], [2.438, 6.452, 22.56], [4.188, 6.402, 24.518], [2.44, 1.204, 22.576], [2.439, 7.698, 24.15], [8.643, 0.936, 17.216], [2.364, 10.357, 18.818], [9.439, 9.177, 22.767], [9.484, 2.601, 18.57], [5.942, 2.456, 24.158], [7.686, 5.877, 20.981], [2.421, 1.24, 20.418], [7.546, 2.593, 20.331], [4.075, 4.039, 19.003], [5.936, 6.456, 22.56], [2.74, 5.819, 15.452], [0.692, 5.039, 23.042], [2.44, 3.922, 22.761], [7.69, 8.845, 24.582], [0.69, 3.601, 24.577], [8.666, 8.985, 13.878], [9.439, 7.7, 24.151], [3.903, 0.379, 15.013], [0.976, 7.691, 20.187], [6.021, 4.801, 19.127], [0.659, 5.264, 20.923], [9.134, 8.07, 19.224], [9.679, 5.442, 15.981], [4.19, 10.291, 23.058], [0.749, 10.454, 20.913], [9.442, 6.452, 22.564], [0.543, 3.972, 19.064], [7.691, 10.292, 23.061], [5.941, 3.927, 22.763], [7.691, 1.159, 24.535], [2.44, 2.454, 24.159], [0.69, 10.291, 23.059], [9.444, 3.922, 22.759], [7.693, 5.039, 23.04], [0.693, 1.157, 24.535], [4.188, 8.843, 24.579], [5.874, 6.459, 20.326], [4.191, 1.157, 24.534], [4.221, 7.765, 20.586], [4.22, 5.193, 20.874], [0.243, 1.165, 16.569], [2.384, 1.392, 12.648], [5.941, 9.181, 22.771], [7.693, 3.601, 24.573], [5.94, 1.208, 22.576], [5.939, 7.699, 24.15], [9.532, 0.175, 18.952], [7.703, 3.733, 18.539], [2.237, 2.57, 18.486], [4.19, 5.038, 23.042], [2.439, 9.177, 22.768], [2.334, 5.014, 19.132], [9.441, 1.203, 22.578], [4.416, 4.281, 17.061], [7.688, 6.404, 24.513], [0.698, 2.487, 20.546], [0.461, 9.297, 19.092], [5.747, 0.026, 18.847], [10.435, 7.06, 14.998], [4.189, 3.6, 24.575], [5.996, 1.112, 20.398], [2.585, 6.523, 20.461], [9.316, 1.458, 20.467], [4.309, 9.14, 18.93], [0.089, 8.987, 15.237], [3.847, 2.095, 13.831], [0.111, 2.765, 12.292], [3.878, 6.89, 18.345], [4.06, 8.506, 16.113], [0.442, 4.587, 17.14], [7.434, 10.494, 13.823], [5.966, 2.669, 13.998], [7.848, 4.405, 16.586], [4.108, 0.013, 20.943], [4.416, 6.333, 16.488], [7.104, 2.049, 17.687], [9.514, 4.604, 12.376], [7.723, 0.114, 21.002], [6.757, 4.384, 14.673], [7.898, 3.448, 11.765], [8.015, 9.489, 17.202], [8.782, 4.177, 14.376], [2.537, 2.994, 15.37], [2.177, 1.345, 16.834], [6.586, 7.681, 18.783], [9.28, 5.066, 19.141]]}, "structure_after_r2SCAN": {"cell_angstrom": [10.5, 10.5, 30.0], "elements": "O Si O Si O O Si Si O Si O Si O O O O Si O O O O Si Si O O O Si O O O O O Si O O O O Si O O O O Si O O Si Si Si O O O Si O O Si O O O O O O Si Si O O O O O Si Si Si Si O Hf O O Hf O O O Hf Hf O O O Hf O Hf O Hf O O Hf O O O O Hf O O O O O Hf Hf O O Hf Hf O O Hf Hf O Hf O O Hf O O O O O O O O Hf O Hf O Hf O O O O O O Hf O O O Hf Hf Hf Lu Po Lu O O O O Po O O O Po O Po O Po O O O O Po O O", "tags": "00111000011111000101011110011001010101110110101111110011011000000000001111222222211212111121222212111111212122222222212111122221112212121111211111111111111111111111111", "positions_angstrom": [[10.264, 2.8, 5.695], [2.263, 7.018, 7.239], [5.362, 5.6, 12.33], [3.902, 9.387, 14.59], [4.112, 8.182, 10.795], [3.798, 2.827, 8.484], [10.419, 5.594, 7.735], [8.931, 3.667, 6.204], [3.517, 6.931, 6.236], [5.269, 8.627, 11.82], [4.161, 1.059, 10.222], [3.467, 2.5, 10.011], [7.734, 5.674, 12.951], [5.821, 10.066, 11.308], [2.628, 7.058, 8.82], [5.298, 7.05, 8.06], [6.586, 6.3, 8.652], [0.874, 8.942, 16.731], [7.691, 7.498, 8.717], [8.698, 6.386, 10.831], [1.378, 5.684, 7.056], [1.23, 1.654, 11.653], [8.307, 8.21, 17.574], [9.234, 2.16, 10.026], [0.567, 0.245, 11.189], [4.754, 1.205, 6.543], [3.985, 2.627, 6.88], [6.697, 1.697, 10.166], [8.308, 1.349, 15.035], [5.816, 10.239, 8.514], [1.142, 0.468, 6.325], [4.831, 8.713, 13.389], [9.658, 3.0, 8.765], [0.811, 4.81, 14.014], [2.437, 2.69, 6.332], [3.316, 4.424, 13.321], [10.167, 6.987, 8.511], [6.872, 6.153, 11.612], [4.141, 3.556, 11.089], [6.599, 7.752, 11.726], [7.506, 3.908, 5.418], [1.491, 8.282, 10.806], [5.653, 0.482, 9.978], [3.308, 9.922, 7.635], [8.306, 0.874, 12.124], [5.055, 7.336, 6.473], [0.54, 9.484, 10.2], [9.031, 7.42, 9.632], [6.368, 5.647, 10.109], [8.758, 7.021, 16.586], [9.538, 8.874, 10.14], [3.944, 4.976, 11.903], [1.452, 8.335, 6.731], [1.031, 9.946, 8.732], [2.766, 7.386, 10.387], [1.906, 2.429, 10.362], [5.306, 8.948, 6.249], [2.869, 5.957, 11.191], [4.654, 2.522, 19.504], [5.923, 6.235, 5.607], [10.247, 4.506, 8.917], [1.723, 9.815, 7.31], [6.281, 4.722, 6.179], [6.855, 5.044, 7.668], [4.933, 3.802, 6.251], [8.547, 2.899, 7.586], [9.44, 5.187, 6.514], [0.447, 2.175, 8.18], [0.943, 2.064, 6.61], [4.836, 10.209, 7.208], [2.247, 4.563, 14.658], [8.005, 2.045, 11.065], [2.368, 9.074, 14.249], [9.967, 6.606, 19.97], [1.091, 6.505, 24.007], [1.086, 8.947, 24.068], [9.841, 2.559, 23.646], [2.837, 6.554, 22.048], [4.587, 6.504, 24.005], [2.838, 1.307, 22.064], [2.837, 7.8, 23.637], [8.839, 1.118, 16.942], [2.697, 10.395, 18.295], [9.837, 9.279, 22.255], [9.827, 2.736, 18.175], [6.34, 2.559, 23.646], [8.084, 5.856, 20.376], [2.859, 1.301, 19.901], [8.067, 2.834, 20.15], [4.495, 4.156, 18.432], [6.335, 6.558, 22.048], [2.81, 5.934, 15.375], [1.09, 5.142, 22.53], [2.838, 4.025, 22.249], [8.089, 8.947, 24.07], [1.088, 3.704, 24.065], [8.71, 9.168, 13.87], [9.838, 7.803, 23.639], [4.235, 0.473, 14.684], [1.337, 7.74, 19.646], [6.348, 4.961, 18.641], [1.055, 5.338, 20.411], [9.446, 8.208, 18.819], [9.903, 5.498, 15.718], [4.588, 10.394, 22.546], [1.157, 10.536, 20.419], [9.841, 6.555, 22.051], [0.976, 4.018, 18.572], [8.089, 10.395, 22.549], [6.34, 4.03, 22.251], [8.089, 1.262, 24.023], [2.839, 2.557, 23.646], [1.088, 10.394, 22.547], [9.842, 4.025, 22.247], [8.092, 5.141, 22.528], [1.092, 1.26, 24.023], [4.586, 8.945, 24.067], [6.21, 6.592, 19.86], [4.59, 1.259, 24.022], [4.536, 7.875, 20.047], [4.587, 5.289, 20.364], [0.315, 1.248, 16.074], [2.412, 1.34, 12.67], [6.339, 9.283, 22.259], [8.092, 3.704, 24.061], [6.339, 1.311, 22.064], [6.338, 7.801, 23.637], [9.917, 0.304, 18.519], [8.108, 3.97, 18.436], [2.549, 2.554, 17.947], [4.588, 5.141, 22.53], [2.837, 9.28, 22.256], [2.731, 5.061, 18.597], [9.839, 1.306, 22.065], [4.912, 4.375, 16.438], [8.086, 6.507, 24.001], [1.129, 2.591, 20.076], [0.796, 9.402, 18.654], [6.077, 0.05, 18.322], [10.587, 7.085, 14.62], [4.588, 3.702, 24.062], [6.405, 1.232, 19.797], [2.957, 6.583, 19.959], [9.731, 1.599, 20.04], [4.685, 9.137, 18.244], [0.293, 9.016, 14.766], [4.032, 2.232, 13.528], [0.132, 2.65, 12.292], [4.382, 6.786, 17.888], [4.342, 8.731, 16.054], [0.887, 4.541, 16.561], [7.425, 10.636, 13.758], [6.178, 2.559, 13.699], [8.147, 4.423, 16.39], [4.52, 0.19, 20.442], [4.7, 6.416, 15.954], [7.325, 2.205, 17.794], [9.736, 4.501, 12.327], [8.099, 0.241, 20.463], [7.035, 4.226, 14.515], [7.982, 3.523, 11.72], [8.317, 9.649, 16.818], [9.068, 4.044, 14.235], [2.703, 3.031, 15.148], [2.255, 1.3, 16.356], [6.885, 7.854, 18.363], [9.805, 5.272, 18.51]]}, "run_times": ["melt and quench of 2 cells with the learned potential PET-MAD, 64 runs (167 atoms): 2,198 to 5,566 s each on 4 vCPUs (AMD EPYC, Intel Xeon).", "r²SCAN relaxation, 126 runs (167 atoms): 464 to 2,508 s each on 16 vCPUs (AMD EPYC, Intel Xeon).", "HSE06 single point, 4 runs (167 atoms): 649 to 1,400 s each on 16 vCPUs (AMD EPYC, Intel Xeon)."]}